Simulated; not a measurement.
{"formula": "CuGa2AsTe2", "space_group": "I-4m2", "property": "point defect", "of": {"defect": "Cu on Ga's site"}, "method": {"name": "r²SCAN+rVV10 supercell at one k-point, searched from several starting structures in PBEsol, corrected for its size, and set against HSE06's band edges", "program": "VASP 6.6.1, with our DFT code for the band edges and the permittivity, and pydefect 0.10.1 for the correction", "known_error": "This sort of defect wasn't checked systematically, but donors' levels deeper than 0.1 eV were 0.4 eV from measured ones on average, and anion vacancies' 0.6 eV; formation energies were 0.5 eV off for Schottky and Frenkel pairs, nearly all in halides, and a like calculation of neutral oxygen vacancies was 0.8 eV off."}, "notes": ["The remaining notes are on the crystal's structure and ground state.", "The ground state's two gaps alone don't show whether spin–orbit coupling has inverted the bands.", "r²SCAN+rVV10 puts Cu's and Ag's filled d levels too high, so such a compound's gap is typically 0.6 to 1.1 eV too narrow, and can close.", "With spin–orbit coupling a gap in r²SCAN+rVV10 is usually too narrow, unless the bands are inverted, so it needn't be nearer the real one than the gap without."], "caution": "Some of these results are doubtful; see the notes after them.", "structure": {"cell": {"a": 4.141, "c": 17.755}, "sites": [["Cu", "2a", 0, 0, 0], ["Ga", "4e", 0, 0, 0.3266], ["As", "2c", 0, 0.5, 0.25], ["Te", "4f", 0, 0.5, 0.582]], "relaxed_in": "r²SCAN+rVV10", "starting_structure": "a calculated one, made by putting other elements into a structure from the Materials Project or the Crystallography Open Database and relaxing it with the learned potential PET-OMat"}, "values": {"host_band_gap_eV": 0.94, "stable_charges": [0, -1, -2], "further_charges_may_be_stable": true, "transition_levels": [{"charges": "0/-1", "above_valence_band_eV": 0.07, "below_conduction_band_eV": 0.87, "kind": "probably a shallow acceptor"}, {"charges": "-1/-2", "above_valence_band_eV": 0.34, "below_conduction_band_eV": 0.6}], "formation_energy_with_fermi_level_at_valence_band_top_eV": {"0": 0.68, "-1": 0.75, "-2": 1.09}, "formation_energy_with_fermi_level_in_mid_gap_eV": 0.14, "growth_for_these_energies": {"favours_the_defect": "most", "chemical_potentials_from_elements_at_0_K_eV": {"Cu": 0.0, "Ga": -0.88}, "in_equilibrium_with": ["the phases into which the crystal would decompose, in its place", "elemental As", "elemental Cu", "solid GaAs from the Materials Project"]}, "opposite_growth": {"chemical_potentials_from_elements_at_0_K_eV": {"Cu": -0.02, "Ga": -0.4}, "in_equilibrium_with": ["the phases into which the crystal would decompose, in its place", "solid CuGaTe₂ from the Materials Project", "solid GaTe from the Materials Project"], "adds_to_formation_energy_eV": 0.5}, "unpaired_electrons": {"0": 0, "-1": 1, "-2": 0}}, "ground_state": {"method": "r²SCAN+rVV10", "program": "our DFT code", "energy_above_hull_meV_per_atom": 17, "magnetic_order": "none"}, "notes_on_the_results": {"notes": ["Charges from 0 to −4 were calculated, in a supercell of 54 atoms whose images lie 12.4 Å apart. There, at one mean-value k-point, away from Γ, VASP relaxed 14 defect structures with PBEsol, and then, with r²SCAN+rVV10, the best at each charge that the defect held. A relaxation stops, often at its first step in the second functional, once it is predicted to gain under 4 meV more in the first or 8 meV in the second, and that gain is counted. One that runs out of steps may have up to 50 meV left. The size correction (after Kumagai and Oba) uses a static permittivity of 12.3 to 12.5 by axis, from our DFT code's perturbation theory with r²SCAN. That functional gives this crystal a direct gap of only 0.42 eV, so the permittivity is a rough one, from a coarse k-mesh that avoids the points of high symmetry.", "Aligned by the mean electrostatic potential, HSE06's valence-band top lies 0.36 eV below r²SCAN+rVV10's, and its conduction-band bottom 0.19 eV above r²SCAN+rVV10's, whose gap is 0.40 eV with the supercell's settings. These values leave out spin–orbit coupling, which narrows the ground state's gap by 0.15 eV. Unless it is said below, a deep level stays put while those edges move, so its depth changes by that edge's shift.", "At a charge of 0 and −1 the hole has a wide orbital made of the band's own states, so that hole's energy is counted from the valence-band top, and moves with it from r²SCAN to HSE06.", "At a charge of −2, it has 2 As at 2.35 Å and 2 Te at 2.55 Å, where Ga had 2 As at 2.48 Å and 2 Te at 2.63 Å. At a charge of −1, with one unpaired electron and 48% of the atoms' spin on four Cu, three Te and one As, it has 2 As at 2.36 Å and 2 Te at 2.56 Å, where Ga had 2 As at 2.48 Å and 2 Te at 2.63 Å. At a charge of 0, it has 2 As at 2.36 Å and 2 Te at 2.54 to 2.57 Å, where Ga had 2 As at 2.48 Å and 2 Te at 2.63 Å.", "These energies put the crystal 17 meV per atom above its competing phases of other formulas, which is within the functional's error, so it is taken as level with them, which narrows the chemical potentials' range or fixes them.", "The following capture's numbers are only for information, and aren't settled, since a carrier has a wide orbital, which so small a cell confines. At a charge of −1 the defect can capture an electron from the conduction-band bottom, which frees 0.60 eV. The atoms then move, by 0.8 amu^½ Å in mass-weighted distance, and give 0.05 eV to phonons, so the emission peaks at 0.55 eV. Of that relaxation, 0.03 eV is the correction for the cell's size, mostly for the ions' polarisation beyond it. The motion and its forces are only those within the cell. They relax too little within the cell for the phonons' energy to be told from noise, but by a classical estimate the band is 0.12 eV wide at half its height at 300 K. As it came, that energy is 22 meV, for a Huang–Rhys factor of 2.3, which is only for information. The two states' parabolas cross 1.5 eV up, which is the classical barrier to capture without light. Any error in HSE06's gap passes into these energies.", "Where Cu has a partly filled d or f shell, its levels are less sure, since r²SCAN misplaces such a shell. No run was made at a positive charge, since the search stops where PBEsol shows no level of the defect's own for more holes, so such a state isn't ruled out.", "With the Fermi level less than 0.40 eV below the conduction-band bottom its energy is below zero, so it would form until it had pushed the Fermi level back.", "The level (0/−1) is probably shallow, since nearly all of its depth is the correction for the cell's size. Each charge's spin was chosen at a k-point that splits degenerate levels, and in PBEsol unless another came close there, so a higher one may be the true one. Only the nearest neighbours are listed, so longer bonds may be left out."]}, "run_times": {"this_property": ["Our DFT code, r²SCAN single point, 2 runs (6 atoms): 8 s (64 k-points) and 9 s (243 k-points) on 4 vCPUs (AMD EPYC).", "Our DFT code, r²SCAN single point with band energies, 3 runs (6 atoms): from 9 s (147 k-points, bands at 4 k-points) to 16 s (144 k-points, bands at 87 k-points) on 4 vCPUs (AMD EPYC), summing to 38 s.", "Our DFT code, HSE06 single point with band energies (6 atoms, 147 k-points, bands at 4 k-points): 87 s on 16 vCPUs (AMD EPYC).", "Our DFT code, HSE06 single point (6 atoms, 147 k-points): 37 s on 16 vCPUs (AMD EPYC).", "Our DFT code, r²SCAN DFPT permittivity and Born charges with their ground state (6 atoms, 64 k-points): 4.2 min on 4 vCPUs (AMD EPYC).", "Our DFT code, r²SCAN DFPT Γ-point phonons with their ground state (6 atoms, 64 k-points): 18 min on 4 vCPUs (AMD EPYC).", "pydefect, finite-size charge corrections, 14 runs: 2 s each on 4 vCPUs, summing to 28 s.", "Its runs, timed or not, include those on the perfect crystal, and any on an element, but not those behind its hull of competing phases."]}}